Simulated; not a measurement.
{"material": "amorphous B₃₇H₃₂C₃₁ at 2.208 g/cm³", "nominal_atomic_percent": {"B": 37.0, "C": 31.0, "H": 32.0}, "how_its_cells_were_made": "Learned potentials (NEPs) cooled 6 melts of about 129 atoms (starting temperature 3400 to 3600 K) at 7.4 to 31 K/ps, at the stated density. Of several coolings of each, the amorphous one of lowest energy was annealed by the learned potential PET-MAD. The amorphous ones were 6 from NEP89. VASP, in r²SCAN+rVV10 without spin, then relaxed each glass's atoms at 0 K. Springs hindered gas molecules from forming while it was hot. The density is an input. So fast a quench leaves far more dangling bonds than a real film has, and the composition may really crystallise or unmix.", "cell": "Number 4 of 6. One cell's values scatter about the glass's.", "atoms_in_the_cell": {"B": 47, "C": 40, "H": 41}, "structure": {"method": "A learned potential's quench, last relaxed in r²SCAN+rVV10 by our DFT code.", "cubic_cell_side_angstrom": 9.183, "positions_angstrom": {"B": [[6.09, 2.67, 0.4], [4.1, 5.76, 3.71], [1.63, 3.18, 3.05], [4.57, 3.55, 5.03], [2.63, 1.32, 5.61], [6.81, 7.89, 2.94], [4.62, 6.74, 6.05], [5.56, 6.51, 3.39], [6.45, 3.58, 1.95], [0.25, 5.86, 3.2], [7.31, 2.08, 2.16], [7.34, 5.18, 1.9], [6.69, 4.33, 0.42], [3.42, 7.96, 1.9], [8.16, 3.29, 8.42], [5.49, 8.25, 8.41], [3.68, 2.67, 6.23], [2.74, 7.92, 7.01], [4.07, 6.22, 8.31], [4.34, 3.06, 8.46], [3.23, 4.3, 0.96], [2.93, 0.7, 8.28], [0.97, 8.23, 1.69], [3.14, 3.51, 2.49], [1.71, 3.85, 4.67], [7.66, 7.67, 7.38], [1.96, 2.89, 6.09], [1.51, 4.36, 0.4], [8.15, 3.27, 5.54], [5.08, 8.51, 1.09], [2.83, 5.35, 6.59], [1.92, 4.62, 1.97], [2.75, 3.26, 8.91], [1.11, 2.63, 8.62], [7.51, 3.98, 3.24], [4.3, 1.72, 4.95], [4.59, 0.56, 9.07], [3.44, 2.37, 1.1], [1.43, 4.87, 7.47], [0.39, 3.84, 1.71], [1.29, 2.14, 4.75], [3.15, 1.1, 3.81], [3.67, 8.51, 0.0], [3.32, 4.28, 4.01], [4.88, 8.1, 2.85], [2.08, 8.22, 3.93], [1.94, 6.69, 0.1]], "C": [[5.79, 4.53, 5.26], [6.89, 8.9, 7.89], [0.83, 8.68, 3.15], [7.05, 2.2, 8.4], [2.96, 7.39, 8.43], [4.76, 1.95, 0.36], [2.69, 6.12, 3.72], [6.71, 0.68, 4.47], [5.43, 0.73, 5.34], [8.99, 7.57, 6.61], [8.9, 2.15, 4.67], [3.11, 4.07, 5.62], [3.04, 6.86, 6.01], [6.0, 9.03, 2.26], [1.72, 6.01, 2.63], [9.11, 8.47, 0.56], [8.66, 4.76, 2.55], [7.19, 4.24, 4.72], [5.28, 6.92, 7.5], [2.32, 1.81, 9.03], [8.72, 3.75, 6.96], [5.34, 4.3, 8.79], [4.36, 5.23, 0.34], [2.18, 6.92, 4.83], [8.36, 0.56, 0.41], [3.43, 8.76, 3.4], [2.09, 7.12, 1.56], [9.14, 2.95, 0.47], [0.98, 5.57, 8.77], [1.0, 3.3, 7.22], [6.35, 1.14, 2.98], [6.74, 6.45, 7.53], [7.24, 8.43, 4.36], [2.45, 0.25, 6.84], [7.77, 1.43, 5.31], [5.26, 5.97, 4.83], [8.6, 1.7, 1.29], [2.65, 1.97, 2.58], [7.5, 0.81, 8.6], [6.73, 6.5, 2.23]], "H": [[4.58, 2.65, 4.07], [8.42, 7.63, 0.75], [8.68, 4.85, 6.83], [7.72, 5.19, 4.89], [0.88, 4.68, 4.85], [3.58, 5.13, 7.59], [0.2, 8.47, 6.17], [0.03, 7.97, 3.34], [8.09, 0.82, 6.14], [6.82, 7.8, 5.14], [8.59, 2.27, 3.63], [7.01, 5.61, 6.92], [0.38, 0.44, 3.41], [6.57, 9.17, 6.89], [8.3, 8.44, 4.55], [8.81, 6.85, 5.81], [5.01, 8.92, 5.49], [1.19, 6.6, 5.11], [0.57, 2.79, 2.56], [1.89, 1.42, 2.04], [0.19, 1.37, 1.96], [4.49, 2.53, 7.19], [7.0, 6.2, 8.57], [5.91, 4.55, 6.34], [5.81, 7.67, 0.4], [4.71, 5.59, 2.66], [4.83, 5.86, 1.07], [7.14, 2.22, 5.89], [1.37, 0.35, 7.03], [6.11, 6.71, 1.38], [5.44, 1.73, 3.05], [0.38, 8.24, 8.78], [4.05, 8.27, 4.2], [9.12, 5.74, 9.03], [5.34, 3.71, 2.36], [5.69, 4.64, 7.82], [8.9, 6.47, 4.06], [7.7, 4.58, 8.95], [0.59, 7.13, 7.23], [5.7, 1.04, 6.34], [6.42, 2.27, 7.51]]}}, "density": {"method": "It's an input.", "g_per_cm3": 2.21}, "pressure": {"method": "The static pressure at that density, in r²SCAN+rVV10 by our DFT code.", "known_error": "It was within 1.5 GPa of VASP's in 19 films. It depends on the quench, and isn't a prediction of a deposited film's stress.", "caution": "Some of these results are doubtful; see the notes after them.", "gpa": 16.1, "notes_on_the_results": {"caution": ["At this density the quenched network is strongly compressed, so the values below aren't those of a film that is free of stress."]}}, "thermal_conductivity": {"method": "Calculated by the harmonic theory of Allen and Feldman, in r²SCAN+rVV10 without spin, by our plane-wave PAW DFT code. That relaxed the cell's atoms again at its volume, to 0.003 eV/Å, and found its force constants by perturbation theory, at 500 eV and the k-point (¼, ¼, ¼). They were interpolated to 4×4×4 wavevectors, with the long-ranged forces of the Born charges. A mode's diffusivity sums its couplings to the others by the heat flux, and we gave that sum's delta function a Gaussian's standard deviation of 2.3 meV, which is four spacings of the lower half of the modes. The modes have Bose–Einstein statistics, and the structure is frozen at every temperature. Anharmonicity, the long free paths of sound waves, any electrons' heat and a film's interfaces are left out.", "known_error": "It failed its check, and can read far too low. For 17 films of silicon nitride, silicon and carbon at room temperature, it gave a median 0.7 of the measured value, and 0.4 to 1.0 for eight in ten. It told them apart no better than one constant does. Hydrogenated silicon came out at a third of the measured value, and a bulk diamond-like carbon at under a tenth. Three carbon films read 0.8 to 1.5 at room temperature, and 0.4 to 0.9 at 100 K.", "cautions": ["Some of these results are doubtful; see the notes after them."], "at_300_k_w_per_m_k": 1.34, "along_x_y_and_z_at_300_k_w_per_m_k": [1.33, 1.32, 1.37], "by_temperature_w_per_m_k": {"100 K": 0.399, "150 K": 0.69, "200 K": 0.95, "250 K": 1.17, "300 K": 1.34, "400 K": 1.6, "500 K": 1.76, "600 K": 1.86}, "notes_on_the_results": {"cautions": ["In this cell, halving or doubling the Gaussian changes the value at 100 K by 23%."]}}, "dielectric_response": {"method": "Perturbation theory in r²SCAN+rVV10 by our DFT code, on a shifted 2×2×2 mesh, with the ions' part from the harmonic modes at Γ. One soft mode can dominate that part in a cell.", "known_error": "These weren't checked against measurements, and defect levels in a quenched cell's gap can inflate them. In 16 cells the electronic constant was a median 7% above that of a method in VASP, and the static one 11%.", "electronic_dielectric_constant": 9.48, "static_dielectric_constant": 13.7, "mean_born_charges_e": {"B": 0.82, "C": -0.91, "H": -0.05}}, "run_times": ["r²SCAN+rVV10 relaxation, perturbation theory with a field and Allen–Feldman sums in our DFT code (128 atoms): 410 s on 16 vCPUs (AMD EPYC)."]}